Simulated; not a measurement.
{"material": "amorphous Sc₀.₈Zr₀.₂O₁.₆ on 4H-SiC", "family": "amorphous insulators on GaN and silicon carbide", "design": {"channel": "4H-SiC", "host": "Sc", "guest": "Zr", "share": 0.2, "nitrogen": 0}, "what": "one periodic stack of amorphous Sc₀.₈Zr₀.₂O₁.₆ and 4H-SiC(0001), with two interfaces", "formula": "Sc32Zr8C120H24O76Si120", "method": "Quenched from the melt with the learned potential PET-MAD, and partly relaxed in r²SCAN with the channel's inner planes held. The barriers use this stack's line-up, HSE06 edges for the channel, and dielectric-dependent PBE0 edges for the vibrating glass. The channel is two mirrored halves, whose backs are capped with hydrogen and face each other across a gap.", "check_against_measurements": {"summary": "Barriers for holes were compared with 18 photoemission values from three groups, mostly of simple oxides on GaN. A change of insulator within one group's values was 0.63 eV off, against 1.03 eV for predicting no change, but among the metal oxides alone it was hardly better than predicting no change. Barriers for electrons failed the same check (1.6 eV off, no better than no change), and oxynitrides, the interface's own dipole and the other properties are unchecked.", "properties": {"barrier for holes": {"bar": "missed, with an error in a change of 0.63 eV, where 0.5 was allowed and predicting no change gives 1.03", "least_change_taken_as_resolved": "0.65 eV"}}, "failed": {"barrier for electrons": "an error in a change of 1.63 eV, against a bar of 0.50 and 1.60 for predicting no change"}}, "known_limit": "Against 12 measured cases on GaN and SiC, ten of this method's conduction edges were within about 0.8 eV, as often high as low. MgO's was about 3 eV too low, and that of an oxide of Al and Ti 1.5 eV too high. So a change in the barrier for electrons between insulators was no better than predicting none.", "caveats": ["By our own rule, a cell is partly crystallised if its cations' strongest Bragg peak is over half a perfect crystal's. Glassy ones have 0.15 to 0.4 of it, and some lie between.", "The hybrid's gaps of these glasses can miss those of real films by about 2 eV either way. Silica's is 9.9 eV against a measured 8.9 (Afanas'ev and Stesmans, 2000), and MgO's barriers on GaN are 2.3 eV for holes and 0.1 for electrons, against a measured 1.2 and 2.8 (Supardan and colleagues, 2019)."], "quench_ps": 13.8, "partly_crystallised": false, "strongest_bragg_peak_of_the_cations": 0.259, "barriers_ev": {"electrons": 0.376, "holes": 2.234}, "r2scan_gap_at_one_k_point_ev": 2.588, "largest_force_left_ev_angstrom": 0.061, "structure_from_learned_potential": {"lattice_angstrom": [[9.228, 5.328, 0.0], [-9.228, 5.328, 0.0], [0.0, 0.0, 43.818]], "sites_fractional": [["Si", 0.0065, 0.5072, 0.6258], ["Si", 0.1725, 0.8384, 0.626], ["Si", 0.0054, 0.0053, 0.6249], ["Si", 0.1688, 0.337, 0.624], ["Si", 0.3396, 0.6683, 0.6267], ["Si", 0.3331, 0.1702, 0.6259], ["Si", 0.5056, 0.5011, 0.626], ["Si", 0.6683, 0.835, 0.6265], ["Si", 0.5016, 0.0042, 0.6259], ["Si", 0.6751, 0.336, 0.6257], ["Si", 0.8393, 0.6715, 0.6265], ["Si", 0.8336, 0.1662, 0.6257], ["C", 0.1737, 0.6712, 0.6118], ["C", 0.3362, 0.0048, 0.6114], ["C", 0.1694, 0.1703, 0.6102], ["C", 0.3391, 0.5027, 0.6112], ["C", 0.5032, 0.8368, 0.612], ["C", 0.5043, 0.3343, 0.6122], ["C", 0.6709, 0.6697, 0.6121], ["C", 0.8349, 0.0005, 0.6116], ["C", 0.6689, 0.1676, 0.6111], ["C", 0.8386, 0.5055, 0.6113], ["C", 0.0042, 0.8365, 0.6116], ["C", 0.9998, 0.3359, 0.6115], ["Si", 0.168, 0.6674, 0.5684], ["Si", 0.3337, 0.0009, 0.5682], ["Si", 0.1672, 0.167, 0.5676], ["Si", 0.3346, 0.5007, 0.5681], ["Si", 0.5005, 0.8339, 0.5685], ["Si", 0.5005, 0.3333, 0.5685], ["Si", 0.6675, 0.6673, 0.5684], ["Si", 0.8332, 0.9999, 0.5682], ["Si", 0.6669, 0.1667, 0.5681], ["Si", 0.8343, 0.5012, 0.5682], ["Si", 0.0005, 0.8335, 0.5683], ["Si", 0.9994, 0.3337, 0.5682], ["C", 0.1667, 0.5, 0.5537], ["C", 0.3333, 0.8333, 0.5537], ["C", 0.1667, 1.0, 0.5537], ["C", 0.3333, 0.3333, 0.5537], ["C", 0.5, 0.6667, 0.5537], ["C", 0.5, 0.1667, 0.5537], ["C", 0.6667, 0.5, 0.5537], ["C", 0.8333, 0.8333, 0.5537], ["C", 0.6667, 1.0, 0.5537], ["C", 0.8333, 0.3333, 0.5537], ["C", 0.0, 0.6667, 0.5537], ["C", 0.0, 0.1667, 0.5537], ["Si", 0.1667, 0.5, 0.5105], ["Si", 0.3333, 0.8333, 0.5105], ["Si", 0.1667, 1.0, 0.5105], ["Si", 0.3333, 0.3333, 0.5105], ["Si", 0.5, 0.6667, 0.5105], ["Si", 0.5, 0.1667, 0.5105], ["Si", 0.6667, 0.5, 0.5105], ["Si", 0.8333, 0.8333, 0.5105], ["Si", 0.6667, 1.0, 0.5105], ["Si", 0.8333, 0.3333, 0.5105], ["Si", 0.0, 0.6667, 0.5105], ["Si", 0.0, 0.1667, 0.5105], ["C", 0.1667, 0.6667, 0.4961], ["C", 0.3333, 0.0, 0.4961], ["C", 0.1667, 0.1667, 0.4961], ["C", 0.3333, 0.5, 0.4961], ["C", 0.5, 0.8333, 0.4961], ["C", 0.5, 0.3333, 0.4961], ["C", 0.6667, 0.6667, 0.4961], ["C", 0.8333, 0.0, 0.4961], ["C", 0.6667, 0.1667, 0.4961], ["C", 0.8333, 0.5, 0.4961], ["C", 0.0, 0.8333, 0.4961], ["C", 0.0, 0.3333, 0.4961], ["Si", 0.1667, 0.6667, 0.453], ["Si", 0.3333, 0.0, 0.453], ["Si", 0.1667, 0.1667, 0.453], ["Si", 0.3333, 0.5, 0.453], ["Si", 0.5, 0.8333, 0.453], ["Si", 0.5, 0.3333, 0.453], ["Si", 0.6667, 0.6667, 0.453], ["Si", 0.8333, 0.0, 0.453], ["Si", 0.6667, 0.1667, 0.453], ["Si", 0.8333, 0.5, 0.453], ["Si", 0.0, 0.8333, 0.453], ["Si", 0.0, 0.3333, 0.453], ["C", 1.0, 0.5, 0.4388], ["C", 0.1667, 0.8333, 0.4388], ["C", 0.0, 0.0, 0.4388], ["C", 0.1667, 0.3333, 0.4388], ["C", 0.3333, 0.6667, 0.4388], ["C", 0.3333, 0.1667, 0.4388], ["C", 0.5, 0.5, 0.4388], ["C", 0.6667, 0.8333, 0.4388], ["C", 0.5, 1.0, 0.4388], ["C", 0.6667, 0.3333, 0.4388], ["C", 0.8333, 0.6667, 0.4388], ["C", 0.8333, 0.1667, 0.4388], ["Si", 1.0, 0.5, 0.3956], ["Si", 0.1667, 0.8333, 0.3956], ["Si", 0.0, 0.0, 0.3956], ["Si", 0.1667, 0.3333, 0.3956], ["Si", 0.3333, 0.6667, 0.3956], ["Si", 0.3333, 0.1667, 0.3956], ["Si", 0.5, 0.5, 0.3956], ["Si", 0.6667, 0.8333, 0.3956], ["Si", 0.5, 1.0, 0.3956], ["Si", 0.6667, 0.3333, 0.3956], ["Si", 0.8333, 0.6667, 0.3956], ["Si", 0.8333, 0.1667, 0.3956], ["C", 0.1667, 0.6667, 0.3812], ["C", 0.3333, 0.0, 0.3812], ["C", 0.1667, 0.1667, 0.3812], ["C", 0.3333, 0.5, 0.3812], ["C", 0.5, 0.8333, 0.3812], ["C", 0.5, 0.3333, 0.3812], ["C", 0.6667, 0.6667, 0.3812], ["C", 0.8333, 0.0, 0.3812], ["C", 0.6667, 0.1667, 0.3812], ["C", 0.8333, 0.5, 0.3812], ["C", 0.0, 0.8333, 0.3812], ["C", 0.0, 0.3333, 0.3812], ["H", 0.1667, 0.6667, 0.3568], ["H", 0.3333, 0.0, 0.3568], ["H", 0.1667, 0.1667, 0.3568], ["H", 0.3333, 0.5, 0.3568], ["H", 0.5, 0.8333, 0.3568], ["H", 0.5, 0.3333, 0.3568], ["H", 0.6667, 0.6667, 0.3568], ["H", 0.8333, 0.0, 0.3568], ["H", 0.6667, 0.1667, 0.3568], ["H", 0.8333, 0.5, 0.3568], ["H", 0.0, 0.8333, 0.3568], ["H", 0.0, 0.3333, 0.3568], ["Si", 0.9947, 0.4965, 0.9978], ["Si", 0.1627, 0.8282, 0.9996], ["Si", 0.9965, 0.9941, 0.9998], ["Si", 0.1604, 0.3267, 0.9993], ["Si", 0.3277, 0.6597, 0.9988], ["Si", 0.3289, 0.1616, 0.9986], ["Si", 0.4926, 0.4952, 0.9997], ["Si", 0.6634, 0.8302, 0.0002], ["Si", 0.4994, 0.9968, 0.0005], ["Si", 0.6589, 0.326, 0.9986], ["Si", 0.8274, 0.663, 0.9996], ["Si", 0.8304, 0.1632, 0.998], ["C", 0.1625, 0.662, 0.0135], ["C", 0.3307, 0.9959, 0.0136], ["C", 0.1629, 0.1618, 0.0137], ["C", 0.327, 0.4943, 0.014], ["C", 0.4956, 0.8281, 0.0138], ["C", 0.4952, 0.3294, 0.0135], ["C", 0.6614, 0.6627, 0.0141], ["C", 0.8308, 0.9978, 0.0136], ["C", 0.6657, 0.164, 0.014], ["C", 0.8273, 0.4953, 0.0129], ["C", 0.9963, 0.8284, 0.0141], ["C", 0.9953, 0.3298, 0.013], ["Si", 0.1658, 0.6657, 0.0569], ["Si", 0.3328, 0.9994, 0.0571], ["Si", 0.1662, 0.166, 0.0571], ["Si", 0.332, 0.4989, 0.0572], ["Si", 0.499, 0.8322, 0.0572], ["Si", 0.4993, 0.3327, 0.0569], ["Si", 0.6657, 0.6659, 0.0573], ["Si", 0.833, 0.0001, 0.0571], ["Si", 0.6671, 0.1667, 0.0572], ["Si", 0.8322, 0.499, 0.0567], ["Si", 0.9994, 0.8324, 0.0573], ["Si", 0.9989, 0.3327, 0.0567], ["C", 0.1667, 0.5, 0.0717], ["C", 0.3333, 0.8333, 0.0717], ["C", 0.1667, 1.0, 0.0717], ["C", 0.3333, 0.3333, 0.0717], ["C", 0.5, 0.6667, 0.0717], ["C", 0.5, 0.1667, 0.0717], ["C", 0.6667, 0.5, 0.0717], ["C", 0.8333, 0.8333, 0.0717], ["C", 0.6667, 1.0, 0.0717], ["C", 0.8333, 0.3333, 0.0717], ["C", 0.0, 0.6667, 0.0717], ["C", 0.0, 0.1667, 0.0717], ["Si", 0.1667, 0.5, 0.1149], ["Si", 0.3333, 0.8333, 0.1149], ["Si", 0.1667, 1.0, 0.1149], ["Si", 0.3333, 0.3333, 0.1149], ["Si", 0.5, 0.6667, 0.1149], ["Si", 0.5, 0.1667, 0.1149], ["Si", 0.6667, 0.5, 0.1149], ["Si", 0.8333, 0.8333, 0.1149], ["Si", 0.6667, 1.0, 0.1149], ["Si", 0.8333, 0.3333, 0.1149], ["Si", 0.0, 0.6667, 0.1149], ["Si", 0.0, 0.1667, 0.1149], ["C", 0.1667, 0.6667, 0.1293], ["C", 0.3333, 0.0, 0.1293], ["C", 0.1667, 0.1667, 0.1293], ["C", 0.3333, 0.5, 0.1293], ["C", 0.5, 0.8333, 0.1293], ["C", 0.5, 0.3333, 0.1293], ["C", 0.6667, 0.6667, 0.1293], ["C", 0.8333, 0.0, 0.1293], ["C", 0.6667, 0.1667, 0.1293], ["C", 0.8333, 0.5, 0.1293], ["C", 0.0, 0.8333, 0.1293], ["C", 0.0, 0.3333, 0.1293], ["Si", 0.1667, 0.6667, 0.1724], ["Si", 0.3333, 0.0, 0.1724], ["Si", 0.1667, 0.1667, 0.1724], ["Si", 0.3333, 0.5, 0.1724], ["Si", 0.5, 0.8333, 0.1724], ["Si", 0.5, 0.3333, 0.1724], ["Si", 0.6667, 0.6667, 0.1724], ["Si", 0.8333, 0.0, 0.1724], ["Si", 0.6667, 0.1667, 0.1724], ["Si", 0.8333, 0.5, 0.1724], ["Si", 0.0, 0.8333, 0.1724], ["Si", 0.0, 0.3333, 0.1724], ["C", 1.0, 0.5, 0.1866], ["C", 0.1667, 0.8333, 0.1866], ["C", 0.0, 0.0, 0.1866], ["C", 0.1667, 0.3333, 0.1866], ["C", 0.3333, 0.6667, 0.1866], ["C", 0.3333, 0.1667, 0.1866], ["C", 0.5, 0.5, 0.1866], ["C", 0.6667, 0.8333, 0.1866], ["C", 0.5, 1.0, 0.1866], ["C", 0.6667, 0.3333, 0.1866], ["C", 0.8333, 0.6667, 0.1866], ["C", 0.8333, 0.1667, 0.1866], ["Si", 1.0, 0.5, 0.2298], ["Si", 0.1667, 0.8333, 0.2298], ["Si", 0.0, 0.0, 0.2298], ["Si", 0.1667, 0.3333, 0.2298], ["Si", 0.3333, 0.6667, 0.2298], ["Si", 0.3333, 0.1667, 0.2298], ["Si", 0.5, 0.5, 0.2298], ["Si", 0.6667, 0.8333, 0.2298], ["Si", 0.5, 1.0, 0.2298], ["Si", 0.6667, 0.3333, 0.2298], ["Si", 0.8333, 0.6667, 0.2298], ["Si", 0.8333, 0.1667, 0.2298], ["C", 0.1667, 0.6667, 0.2442], ["C", 0.3333, 0.0, 0.2442], ["C", 0.1667, 0.1667, 0.2442], ["C", 0.3333, 0.5, 0.2442], ["C", 0.5, 0.8333, 0.2442], ["C", 0.5, 0.3333, 0.2442], ["C", 0.6667, 0.6667, 0.2442], ["C", 0.8333, 0.0, 0.2442], ["C", 0.6667, 0.1667, 0.2442], ["C", 0.8333, 0.5, 0.2442], ["C", 0.0, 0.8333, 0.2442], ["C", 0.0, 0.3333, 0.2442], ["H", 0.1667, 0.6667, 0.2687], ["H", 0.3333, 0.0, 0.2687], ["H", 0.1667, 0.1667, 0.2687], ["H", 0.3333, 0.5, 0.2687], ["H", 0.5, 0.8333, 0.2687], ["H", 0.5, 0.3333, 0.2687], ["H", 0.6667, 0.6667, 0.2687], ["H", 0.8333, 0.0, 0.2687], ["H", 0.6667, 0.1667, 0.2687], ["H", 0.8333, 0.5, 0.2687], ["H", 0.0, 0.8333, 0.2687], ["H", 0.0, 0.3333, 0.2687], ["O", 0.2633, 0.5867, 0.9035], ["O", 0.7812, 0.3676, 0.7762], ["O", 0.9995, 0.252, 0.836], ["Sc", 0.6173, 0.1973, 0.7473], ["Sc", 0.822, 0.3667, 0.9318], ["Sc", 0.9124, 0.3124, 0.8013], ["O", 0.0497, 0.3174, 0.7178], ["O", 0.5293, 0.1211, 0.8273], ["Sc", 0.9424, 0.559, 0.7589], ["O", 0.0148, 0.5204, 0.6633], ["O", 0.0938, 0.5126, 0.787], ["O", 0.6262, 0.7723, 0.7906], ["Sc", 0.4599, 0.3754, 0.7486], ["Sc", 0.204, 0.3377, 0.8153], ["O", 0.194, 0.2774, 0.9019], ["O", 0.3209, 0.6489, 0.9615], ["O", 0.4989, 0.0092, 0.6637], ["Sc", 0.2153, 0.1315, 0.8751], ["O", 0.9376, 0.3839, 0.8939], ["O", 0.0461, 0.6928, 0.9057], ["O", 0.3808, 0.9226, 0.9118], ["O", 0.3187, 0.5416, 0.8346], ["O", 0.8213, 0.1577, 0.6635], ["O", 0.6639, 0.8327, 0.9624], ["Sc", 0.3243, 0.8118, 0.7458], ["O", 0.4857, 0.9974, 0.7249], ["O", 0.3315, 0.1556, 0.9615], ["Sc", 0.2301, 0.7227, 0.9286], ["Sc", 0.8563, 0.8683, 0.6919], ["Sc", 0.5181, 0.574, 0.8128], ["O", 0.6987, 0.3436, 0.6626], ["O", 0.011, 0.0148, 0.6623], ["O", 0.5653, 0.3083, 0.7195], ["Zr", 0.6545, 0.9887, 0.9308], ["O", 0.1527, 0.315, 0.9617], ["O", 0.8285, 0.1568, 0.9594], ["Sc", 0.9035, 0.5328, 0.8714], ["Sc", 0.6476, 0.0034, 0.6941], ["Sc", 0.9007, 0.3423, 0.6911], ["O", 0.1922, 0.9421, 0.7852], ["O", 0.6457, 0.3052, 0.961], ["O", 0.9957, 0.9856, 0.9622], ["Sc", 0.8379, 0.2061, 0.87], ["Zr", 0.6453, 0.3564, 0.8138], ["Sc", 0.0341, 0.1426, 0.9302], ["O", 0.0782, 0.9956, 0.9054], ["O", 0.1243, 0.6141, 0.7334], ["O", 0.0627, 0.6623, 0.8375], ["O", 0.8207, 0.673, 0.9619], ["O", 0.3383, 0.4408, 0.778], ["O", 0.7467, 0.0032, 0.8434], ["O", 0.3583, 0.6631, 0.6638], ["O", 0.7664, 0.1786, 0.7212], ["Zr", 0.1708, 0.2114, 0.6942], ["Zr", 0.7507, 0.7351, 0.7611], ["O", 0.3819, 0.6661, 0.7326], ["O", 0.4231, 0.8267, 0.8487], ["Sc", 0.4641, 0.1365, 0.9337], ["O", 0.2004, 0.8716, 0.7204], ["O", 0.3796, 0.8186, 0.7891], ["O", 0.8498, 0.055, 0.9023], ["O", 0.8631, 0.4947, 0.7142], ["Zr", 0.7729, 0.8583, 0.8726], ["Zr", 0.9941, 0.814, 0.9311], ["O", 0.0039, 0.0516, 0.7175], ["Sc", 0.5816, 0.9352, 0.8107], ["Zr", 0.4635, 0.6157, 0.6963], ["Sc", 0.4296, 0.6651, 0.8753], ["Sc", 0.6852, 0.48, 0.6924], ["O", 0.5941, 0.8124, 0.9044], ["O", 0.9211, 0.8866, 0.8402], ["O", 0.3171, 0.1678, 0.6637], ["O", 0.8067, 0.3352, 0.8377], ["Sc", 0.5632, 0.4198, 0.8788], ["Zr", 0.1935, 0.4639, 0.7479], ["O", 0.1659, 0.3362, 0.6607], ["O", 0.4856, 0.5259, 0.9029], ["O", 0.1626, 0.1409, 0.8258], ["O", 0.0509, 0.2526, 0.7772], ["Sc", 0.6418, 0.6604, 0.9355], ["O", 0.5223, 0.5053, 0.6638], ["O", 0.7223, 0.5153, 0.8455], ["O", 0.6673, 0.8351, 0.665], ["O", 0.2468, 0.9748, 0.8491], ["O", 0.1535, 0.8206, 0.9618], ["O", 0.423, 0.1964, 0.8902], ["O", 0.5151, 0.0041, 0.9629], ["O", 0.8096, 0.7479, 0.9055], ["Sc", 0.8861, 0.1032, 0.7464], ["O", 0.9227, 0.7735, 0.7235], ["O", 0.6251, 0.5194, 0.7812], ["O", 0.4483, 0.3478, 0.8318], ["O", 0.724, 0.8973, 0.7231], ["O", 0.8464, 0.6791, 0.6649], ["Sc", 0.0461, 0.8223, 0.8191], ["O", 0.7319, 0.4531, 0.9038], ["Sc", 0.0984, 0.9586, 0.7459], ["Sc", 0.9296, 0.0496, 0.8142], ["Sc", 0.3341, 0.1083, 0.8111], ["O", 0.9852, 0.4939, 0.9607], ["O", 0.9196, 0.9504, 0.773], ["Sc", 0.3487, 0.0327, 0.6939], ["O", 0.3273, 0.4132, 0.7155], ["O", 0.606, 0.6913, 0.8513], ["O", 0.6206, 0.5967, 0.7227], ["O", 0.1795, 0.8459, 0.6634], ["O", 0.6556, 0.1468, 0.9046], ["O", 0.9125, 0.7001, 0.7822], ["O", 0.2742, 0.1432, 0.725], ["Sc", 0.4288, 0.0054, 0.8688], ["Sc", 0.2455, 0.6772, 0.821], ["O", 0.4852, 0.5015, 0.9622], ["Sc", 0.3022, 0.457, 0.9306], ["Sc", 0.0424, 0.6929, 0.6953], ["O", 0.7598, 0.0965, 0.7855], ["O", 0.4816, 0.2288, 0.777]]}, "structure_after_r2scan": {"lattice_angstrom": [[9.228, 5.328, 0.0], [-9.228, 5.328, 0.0], [0.0, 0.0, 43.818]], "sites_fractional": [["Si", 0.0061, 0.507, 0.6258], ["Si", 0.1719, 0.838, 0.6258], ["Si", 0.0051, 0.0052, 0.6249], ["Si", 0.1688, 0.3368, 0.6243], ["Si", 0.3389, 0.6681, 0.6265], ["Si", 0.3331, 0.1699, 0.6257], ["Si", 0.505, 0.5006, 0.6258], ["Si", 0.6675, 0.835, 0.6267], ["Si", 0.5012, 0.0036, 0.6257], ["Si", 0.6744, 0.3358, 0.6258], ["Si", 0.8388, 0.6716, 0.6264], ["Si", 0.8331, 0.166, 0.6259], ["C", 0.173, 0.6709, 0.6118], ["C", 0.3359, 0.0043, 0.6114], ["C", 0.1691, 0.1703, 0.6103], ["C", 0.3383, 0.5023, 0.6113], ["C", 0.5027, 0.8365, 0.612], ["C", 0.5042, 0.3342, 0.6122], ["C", 0.6703, 0.6697, 0.6122], ["C", 0.8347, 0.0005, 0.6118], ["C", 0.6687, 0.1676, 0.6112], ["C", 0.8381, 0.5052, 0.6115], ["C", 0.0039, 0.8367, 0.6116], ["C", 0.9999, 0.3357, 0.6118], ["Si", 0.1679, 0.6673, 0.5684], ["Si", 0.3337, 0.0007, 0.5682], ["Si", 0.167, 0.167, 0.5677], ["Si", 0.3344, 0.5005, 0.5681], ["Si", 0.5005, 0.8338, 0.5684], ["Si", 0.5006, 0.3332, 0.5684], ["Si", 0.6674, 0.6673, 0.5684], ["Si", 0.8331, 0.9999, 0.5683], ["Si", 0.6668, 0.1667, 0.5681], ["Si", 0.8342, 0.5011, 0.5683], ["Si", 0.0005, 0.8335, 0.5682], ["Si", 0.9993, 0.3335, 0.5683], ["C", 0.1667, 0.5, 0.5537], ["C", 0.3333, 0.8333, 0.5537], ["C", 0.1667, 1.0, 0.5537], ["C", 0.3333, 0.3333, 0.5537], ["C", 0.5, 0.6667, 0.5537], ["C", 0.5, 0.1667, 0.5537], ["C", 0.6667, 0.5, 0.5537], ["C", 0.8333, 0.8333, 0.5537], ["C", 0.6667, 1.0, 0.5537], ["C", 0.8333, 0.3333, 0.5537], ["C", 0.0, 0.6667, 0.5537], ["C", 0.0, 0.1667, 0.5537], ["Si", 0.1667, 0.5, 0.5105], ["Si", 0.3333, 0.8333, 0.5105], ["Si", 0.1667, 1.0, 0.5105], ["Si", 0.3333, 0.3333, 0.5105], ["Si", 0.5, 0.6667, 0.5105], ["Si", 0.5, 0.1667, 0.5105], ["Si", 0.6667, 0.5, 0.5105], ["Si", 0.8333, 0.8333, 0.5105], ["Si", 0.6667, 1.0, 0.5105], ["Si", 0.8333, 0.3333, 0.5105], ["Si", 0.0, 0.6667, 0.5105], ["Si", 0.0, 0.1667, 0.5105], ["C", 0.1667, 0.6667, 0.4961], ["C", 0.3333, 0.0, 0.4961], ["C", 0.1667, 0.1667, 0.4961], ["C", 0.3333, 0.5, 0.4961], ["C", 0.5, 0.8333, 0.4961], ["C", 0.5, 0.3333, 0.4961], ["C", 0.6667, 0.6667, 0.4961], ["C", 0.8333, 0.0, 0.4961], ["C", 0.6667, 0.1667, 0.4961], ["C", 0.8333, 0.5, 0.4961], ["C", 0.0, 0.8333, 0.4961], ["C", 0.0, 0.3333, 0.4961], ["Si", 0.1667, 0.6667, 0.453], ["Si", 0.3333, 0.0, 0.453], ["Si", 0.1667, 0.1667, 0.453], ["Si", 0.3333, 0.5, 0.453], ["Si", 0.5, 0.8333, 0.453], ["Si", 0.5, 0.3333, 0.453], ["Si", 0.6667, 0.6667, 0.453], ["Si", 0.8333, 0.0, 0.453], ["Si", 0.6667, 0.1667, 0.453], ["Si", 0.8333, 0.5, 0.453], ["Si", 0.0, 0.8333, 0.453], ["Si", 0.0, 0.3333, 0.453], ["C", 1.0, 0.5, 0.4388], ["C", 0.1667, 0.8333, 0.4388], ["C", 0.0, 0.0, 0.4388], ["C", 0.1667, 0.3333, 0.4388], ["C", 0.3333, 0.6667, 0.4388], ["C", 0.3333, 0.1667, 0.4388], ["C", 0.5, 0.5, 0.4388], ["C", 0.6667, 0.8333, 0.4388], ["C", 0.5, 1.0, 0.4388], ["C", 0.6667, 0.3333, 0.4388], ["C", 0.8333, 0.6667, 0.4388], ["C", 0.8333, 0.1667, 0.4388], ["Si", 1.0, 0.5, 0.3956], ["Si", 0.1667, 0.8333, 0.3956], ["Si", 0.0, 0.0, 0.3956], ["Si", 0.1667, 0.3333, 0.3956], ["Si", 0.3333, 0.6667, 0.3956], ["Si", 0.3333, 0.1667, 0.3956], ["Si", 0.5, 0.5, 0.3956], ["Si", 0.6667, 0.8333, 0.3956], ["Si", 0.5, 1.0, 0.3956], ["Si", 0.6667, 0.3333, 0.3956], ["Si", 0.8333, 0.6667, 0.3956], ["Si", 0.8333, 0.1667, 0.3956], ["C", 0.1667, 0.6667, 0.3812], ["C", 0.3333, 0.0, 0.3812], ["C", 0.1667, 0.1667, 0.3812], ["C", 0.3333, 0.5, 0.3812], ["C", 0.5, 0.8333, 0.3812], ["C", 0.5, 0.3333, 0.3812], ["C", 0.6667, 0.6667, 0.3812], ["C", 0.8333, 0.0, 0.3812], ["C", 0.6667, 0.1667, 0.3812], ["C", 0.8333, 0.5, 0.3812], ["C", 0.0, 0.8333, 0.3812], ["C", 0.0, 0.3333, 0.3812], ["H", 0.1667, 0.6667, 0.3568], ["H", 0.3333, 0.0, 0.3568], ["H", 0.1667, 0.1667, 0.3568], ["H", 0.3333, 0.5, 0.3568], ["H", 0.5, 0.8333, 0.3568], ["H", 0.5, 0.3333, 0.3568], ["H", 0.6667, 0.6667, 0.3568], ["H", 0.8333, 0.0, 0.3568], ["H", 0.6667, 0.1667, 0.3568], ["H", 0.8333, 0.5, 0.3568], ["H", 0.0, 0.8333, 0.3568], ["H", 0.0, 0.3333, 0.3568], ["Si", 0.9948, 0.4969, 0.9983], ["Si", 0.1631, 0.8291, 0.0], ["Si", 0.9969, 0.9953, 0.0003], ["Si", 0.1615, 0.3281, 0.9998], ["Si", 0.3277, 0.6607, 0.9991], ["Si", 0.3295, 0.1627, 0.9989], ["Si", 0.4935, 0.4965, 1.0], ["Si", 0.6637, 0.8312, 0.0006], ["Si", 0.4996, 0.9976, 0.0005], ["Si", 0.6594, 0.327, 0.999], ["Si", 0.828, 0.6639, 0.9999], ["Si", 0.8315, 0.1642, 0.9989], ["C", 0.1625, 0.6627, 0.0137], ["C", 0.3312, 0.9967, 0.0136], ["C", 0.1635, 0.1628, 0.0139], ["C", 0.3278, 0.4955, 0.0142], ["C", 0.4959, 0.8291, 0.0139], ["C", 0.4958, 0.3305, 0.0136], ["C", 0.6622, 0.6638, 0.0142], ["C", 0.8312, 0.9982, 0.0139], ["C", 0.6658, 0.1646, 0.0141], ["C", 0.8276, 0.4962, 0.0131], ["C", 0.9967, 0.8294, 0.0143], ["C", 0.9963, 0.3309, 0.0134], ["Si", 0.1658, 0.6657, 0.057], ["Si", 0.333, 0.9994, 0.0571], ["Si", 0.1664, 0.1661, 0.0572], ["Si", 0.3321, 0.4991, 0.0573], ["Si", 0.499, 0.8324, 0.0572], ["Si", 0.4993, 0.3328, 0.057], ["Si", 0.6658, 0.666, 0.0574], ["Si", 0.8331, 0.0001, 0.0573], ["Si", 0.667, 0.1666, 0.0572], ["Si", 0.8322, 0.4992, 0.0568], ["Si", 0.9994, 0.8325, 0.0574], ["Si", 0.9991, 0.3329, 0.0569], ["C", 0.1667, 0.5, 0.0717], ["C", 0.3333, 0.8333, 0.0717], ["C", 0.1667, 1.0, 0.0717], ["C", 0.3333, 0.3333, 0.0717], ["C", 0.5, 0.6667, 0.0717], ["C", 0.5, 0.1667, 0.0717], ["C", 0.6667, 0.5, 0.0717], ["C", 0.8333, 0.8333, 0.0717], ["C", 0.6667, 1.0, 0.0717], ["C", 0.8333, 0.3333, 0.0717], ["C", 0.0, 0.6667, 0.0717], ["C", 0.0, 0.1667, 0.0717], ["Si", 0.1667, 0.5, 0.1149], ["Si", 0.3333, 0.8333, 0.1149], ["Si", 0.1667, 1.0, 0.1149], ["Si", 0.3333, 0.3333, 0.1149], ["Si", 0.5, 0.6667, 0.1149], ["Si", 0.5, 0.1667, 0.1149], ["Si", 0.6667, 0.5, 0.1149], ["Si", 0.8333, 0.8333, 0.1149], ["Si", 0.6667, 1.0, 0.1149], ["Si", 0.8333, 0.3333, 0.1149], ["Si", 0.0, 0.6667, 0.1149], ["Si", 0.0, 0.1667, 0.1149], ["C", 0.1667, 0.6667, 0.1293], ["C", 0.3333, 0.0, 0.1293], ["C", 0.1667, 0.1667, 0.1293], ["C", 0.3333, 0.5, 0.1293], ["C", 0.5, 0.8333, 0.1293], ["C", 0.5, 0.3333, 0.1293], ["C", 0.6667, 0.6667, 0.1293], ["C", 0.8333, 0.0, 0.1293], ["C", 0.6667, 0.1667, 0.1293], ["C", 0.8333, 0.5, 0.1293], ["C", 0.0, 0.8333, 0.1293], ["C", 0.0, 0.3333, 0.1293], ["Si", 0.1667, 0.6667, 0.1724], ["Si", 0.3333, 0.0, 0.1724], ["Si", 0.1667, 0.1667, 0.1724], ["Si", 0.3333, 0.5, 0.1724], ["Si", 0.5, 0.8333, 0.1724], ["Si", 0.5, 0.3333, 0.1724], ["Si", 0.6667, 0.6667, 0.1724], ["Si", 0.8333, 0.0, 0.1724], ["Si", 0.6667, 0.1667, 0.1724], ["Si", 0.8333, 0.5, 0.1724], ["Si", 0.0, 0.8333, 0.1724], ["Si", 0.0, 0.3333, 0.1724], ["C", 1.0, 0.5, 0.1866], ["C", 0.1667, 0.8333, 0.1866], ["C", 0.0, 0.0, 0.1866], ["C", 0.1667, 0.3333, 0.1866], ["C", 0.3333, 0.6667, 0.1866], ["C", 0.3333, 0.1667, 0.1866], ["C", 0.5, 0.5, 0.1866], ["C", 0.6667, 0.8333, 0.1866], ["C", 0.5, 1.0, 0.1866], ["C", 0.6667, 0.3333, 0.1866], ["C", 0.8333, 0.6667, 0.1866], ["C", 0.8333, 0.1667, 0.1866], ["Si", 1.0, 0.5, 0.2298], ["Si", 0.1667, 0.8333, 0.2298], ["Si", 0.0, 0.0, 0.2298], ["Si", 0.1667, 0.3333, 0.2298], ["Si", 0.3333, 0.6667, 0.2298], ["Si", 0.3333, 0.1667, 0.2298], ["Si", 0.5, 0.5, 0.2298], ["Si", 0.6667, 0.8333, 0.2298], ["Si", 0.5, 1.0, 0.2298], ["Si", 0.6667, 0.3333, 0.2298], ["Si", 0.8333, 0.6667, 0.2298], ["Si", 0.8333, 0.1667, 0.2298], ["C", 0.1667, 0.6667, 0.2442], ["C", 0.3333, 0.0, 0.2442], ["C", 0.1667, 0.1667, 0.2442], ["C", 0.3333, 0.5, 0.2442], ["C", 0.5, 0.8333, 0.2442], ["C", 0.5, 0.3333, 0.2442], ["C", 0.6667, 0.6667, 0.2442], ["C", 0.8333, 0.0, 0.2442], ["C", 0.6667, 0.1667, 0.2442], ["C", 0.8333, 0.5, 0.2442], ["C", 0.0, 0.8333, 0.2442], ["C", 0.0, 0.3333, 0.2442], ["H", 0.1667, 0.6667, 0.2687], ["H", 0.3333, 0.0, 0.2687], ["H", 0.1667, 0.1667, 0.2687], ["H", 0.3333, 0.5, 0.2687], ["H", 0.5, 0.8333, 0.2687], ["H", 0.5, 0.3333, 0.2687], ["H", 0.6667, 0.6667, 0.2687], ["H", 0.8333, 0.0, 0.2687], ["H", 0.6667, 0.1667, 0.2687], ["H", 0.8333, 0.5, 0.2687], ["H", 0.0, 0.8333, 0.2687], ["H", 0.0, 0.3333, 0.2687], ["O", 0.2678, 0.5949, 0.9037], ["O", 0.7827, 0.3729, 0.7762], ["O", 0.001, 0.2583, 0.8364], ["Sc", 0.6137, 0.2032, 0.747], ["Sc", 0.8218, 0.372, 0.9322], ["Sc", 0.9141, 0.3194, 0.8016], ["O", 0.046, 0.3165, 0.7183], ["O", 0.5322, 0.1297, 0.8273], ["Sc", 0.943, 0.5639, 0.7587], ["O", 0.0139, 0.5202, 0.6634], ["O", 0.0969, 0.518, 0.7879], ["O", 0.6302, 0.782, 0.7913], ["Sc", 0.4708, 0.3945, 0.7496], ["Sc", 0.2052, 0.3487, 0.8156], ["O", 0.1951, 0.2842, 0.9024], ["O", 0.32, 0.6505, 0.9617], ["O", 0.4976, 0.0069, 0.6635], ["Sc", 0.2172, 0.1388, 0.8759], ["O", 0.9399, 0.3897, 0.8944], ["O", 0.0461, 0.6959, 0.9065], ["O", 0.3745, 0.9298, 0.9114], ["O", 0.3243, 0.5519, 0.8347], ["O", 0.821, 0.1581, 0.6638], ["O", 0.6647, 0.8352, 0.9626], ["Sc", 0.328, 0.8118, 0.7452], ["O", 0.4846, 0.0004, 0.7246], ["O", 0.3322, 0.1572, 0.9618], ["Sc", 0.2323, 0.7291, 0.9289], ["Sc", 0.856, 0.8713, 0.6918], ["Sc", 0.5225, 0.5832, 0.8133], ["O", 0.6964, 0.3434, 0.6629], ["O", 0.0113, 0.0149, 0.6624], ["O", 0.5674, 0.3193, 0.7204], ["Zr", 0.6626, 0.9959, 0.9319], ["O", 0.156, 0.3183, 0.9621], ["O", 0.8311, 0.158, 0.9603], ["Sc", 0.9092, 0.5408, 0.8721], ["Sc", 0.647, 0.0061, 0.6941], ["Sc", 0.8999, 0.3428, 0.6912], ["O", 0.1929, 0.9532, 0.7858], ["O", 0.6464, 0.3071, 0.9614], ["O", 0.996, 0.9878, 0.9626], ["Sc", 0.8421, 0.2125, 0.8705], ["Zr", 0.6502, 0.3647, 0.8144], ["Sc", 0.0382, 0.1479, 0.9311], ["O", 0.0825, 0.0022, 0.9062], ["O", 0.1241, 0.6104, 0.7335], ["O", 0.0687, 0.6719, 0.8382], ["O", 0.8217, 0.6748, 0.9621], ["O", 0.3422, 0.4486, 0.7786], ["O", 0.7483, 0.0088, 0.8439], ["O", 0.3546, 0.6629, 0.6638], ["O", 0.7635, 0.182, 0.7215], ["Zr", 0.173, 0.2085, 0.6937], ["Zr", 0.7533, 0.7452, 0.7609], ["O", 0.3852, 0.6679, 0.7322], ["O", 0.4278, 0.8353, 0.8487], ["Sc", 0.4651, 0.1401, 0.9339], ["O", 0.1972, 0.8644, 0.7208], ["O", 0.3821, 0.8277, 0.7889], ["O", 0.855, 0.0624, 0.9026], ["O", 0.8633, 0.4977, 0.7141], ["Zr", 0.7763, 0.8659, 0.8731], ["Zr", 0.9961, 0.8193, 0.9319], ["O", 0.0047, 0.0537, 0.7177], ["Sc", 0.5848, 0.9446, 0.811], ["Zr", 0.4585, 0.6121, 0.6953], ["Sc", 0.4332, 0.6726, 0.8757], ["Sc", 0.6851, 0.4834, 0.6918], ["O", 0.5973, 0.8221, 0.9041], ["O", 0.928, 0.8987, 0.8409], ["O", 0.3172, 0.1662, 0.6634], ["O", 0.8082, 0.3391, 0.8382], ["Sc", 0.5683, 0.43, 0.8788], ["Zr", 0.192, 0.4633, 0.7479], ["O", 0.1669, 0.3364, 0.6611], ["O", 0.4878, 0.533, 0.9034], ["O", 0.1695, 0.1549, 0.8263], ["O", 0.054, 0.26, 0.7773], ["Sc", 0.6446, 0.6641, 0.936], ["O", 0.5203, 0.5035, 0.6637], ["O", 0.7325, 0.5253, 0.8457], ["O", 0.6657, 0.8352, 0.6654], ["O", 0.2493, 0.9839, 0.8491], ["O", 0.1536, 0.8219, 0.9622], ["O", 0.4271, 0.2057, 0.8903], ["O", 0.5147, 0.004, 0.9627], ["O", 0.8123, 0.7558, 0.9061], ["Sc", 0.8889, 0.1104, 0.7461], ["O", 0.9215, 0.7756, 0.7234], ["O", 0.6319, 0.5321, 0.7813], ["O", 0.4589, 0.3613, 0.8323], ["O", 0.7278, 0.9045, 0.7237], ["O", 0.8458, 0.6799, 0.665], ["Sc", 0.0486, 0.8299, 0.8194], ["O", 0.7354, 0.4617, 0.9042], ["Sc", 0.0988, 0.9586, 0.7456], ["Sc", 0.9318, 0.0572, 0.8142], ["Sc", 0.3368, 0.1185, 0.8112], ["O", 0.9842, 0.4937, 0.9612], ["O", 0.922, 0.9577, 0.773], ["Sc", 0.3414, 0.0232, 0.6927], ["O", 0.3259, 0.4111, 0.7161], ["O", 0.6105, 0.694, 0.8522], ["O", 0.6208, 0.6027, 0.7224], ["O", 0.1781, 0.8449, 0.6633], ["O", 0.6588, 0.1532, 0.906], ["O", 0.9182, 0.7092, 0.7819], ["O", 0.2722, 0.1329, 0.7232], ["Sc", 0.4295, 0.0128, 0.8689], ["Sc", 0.25, 0.6866, 0.821], ["O", 0.4874, 0.5052, 0.9625], ["Sc", 0.3046, 0.4641, 0.9313], ["Sc", 0.0404, 0.6918, 0.6948], ["O", 0.7663, 0.1037, 0.7863], ["O", 0.484, 0.2407, 0.7773]]}, "definitions": "The barrier for holes is the channel's valence edge less the insulator's, and that for electrons is the insulator's conduction edge less the channel's. By our own rule, the glass's valence edge passes over one filled level for every 20 anions, which in oxides usually puts it 0.2 to 0.7 eV under the highest, and with nitrogen can put it further. Its conduction edge passes over up to as many empty levels that are spread over fewer than ten atoms.", "run_times": ["r²SCAN and HSE06 on the channel's crystal (8 atoms): 8 s on 16 vCPUs (Intel Xeon).", "melt, quench and vibrations of the glass with PET-MAD, 6 runs (104 atoms): 4,457 to 4,699 s each on 4 vCPUs (AMD EPYC).", "r²SCAN relaxation of the glass in the DFT code, 6 runs (104 atoms): 127 to 470 s each on 16 vCPUs (AMD EPYC, Intel Xeon).", "levels of the glass in the DFT code, once with HSE06 and twice with dielectric-dependent PBE0, 6 runs (104 atoms): 220 to 714 s each on 16 vCPUs (AMD EPYC, Intel Xeon).", "melt and quench of the insulator on the channel with PET-MAD, 10 runs (284 atoms): 745 to 1,424 s each on 16 vCPUs (AMD EPYC, Intel Xeon).", "r²SCAN relaxation of the stack in the DFT code, 10 runs (380 atoms): 248 to 356 s each on 16 vCPUs (AMD EPYC, Intel Xeon)."]}